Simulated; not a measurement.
{"fragment": "NO", "formula": "NO", "covered_by": "(MeCp)*, 3 in the cell, or 1.9 a nm²", "abbreviations": {"MeCp": "methylcyclopentadienyl, C6H7"}, "face": "Rh(111)", "about": "Part of a network of reactions for the thermal atomic layer deposition of Rh on itself. The slab was cut from the crystal at rev-vdW-DF2's lattice (a = 3.811 Å), and is 6.6 Å thick, with its lowest 50% of atoms held. In rev-vdW-DF2's tests of this slab with Cl, CO and an adatom, a finer k-mesh than the energies' moved an energy of adsorption by up to 0.01 eV (0.6%), a wider cell (where the site was the same) by 0.04 eV (2.1%), and more held layers by 0.06 eV (3.0%), where the percentages are of those energies' mean size. The clean slab has no moment in rev-vdW-DF2, but r²SCAN+rVV10 has a magnetic state that is 3 meV an atom lower, which isn't used.", "method": "Plane-wave PAW DFT in our DFT code. rev-vdW-DF2 made the structures and vibrations, from starts that learned potentials proposed, and r²SCAN+rVV10, optB88-vdW and RPBE are single points on those structures. optB88-vdW is close kin to rev-vdW-DF2, so their agreement shows little. RPBE has no dispersion, so it binds large fragments too weakly, to the slab and to each other. A star marks what is adsorbed. Energies are electronic, with no zero-point energy unless they say so. PET-MAD ran with D3 dispersion. The slab is Rh100, with its lowest 50 atoms held, in a cell of 1.57 nm² by 25 Å, with a dipole correction. Its k-mesh is 2×2 shifted for structures and 3×3 for energies, which are extrapolated from a Gaussian smearing of 0.2 eV. Each energy had a search for lower electronic states. rev-vdW-DF2's also tested for a magnet, and the other methods have spin only where it found one. In a bond or a structure the slab's atoms are marked (s) and the layer's (l), and z is from the slab's highest atom under the layer alone. Atoms count as bonded within 1.22 times the sum of their covalent radii plus 0.1 Å, and hollows of different stacking aren't told apart. Wavenumbers are with the slab held still, so by the reduced mass the stretch of a bond to one of its atoms is too low, by up to about half where that atom is much the lighter. The layer is held still too, so the stretch of a heavy atom's bond to one of its light atoms can be several times too low. The layer's copies are spectators, and whatever the equation names is added to them. Every structure has that same count, which stay whole on the slab but are arranged anew, and its energy is taken against the layer alone, as its own search arranged it, which needn't be the lowest way. What is added can squeeze the spectators into the rest of a small cell, which can cost more than on a wide face at this coverage. Only a metal atom that is added, bare or in a complex, may bond to spectators, and not if one of its ligands is their like. Any other bond to one counts as another species, and so as another step. Whether such a layer would form, or last at a process's temperature, isn't tested here.", "the_layer_alone_in_rev-vdW-DF2": {"copies_by_their_bonds": {"C to 1 Rh (×5)": 3}}, "known_errors": ["Against 9 binding energies of H, O and small molecules on Ru, Rh and Ir, derived from measurements, the mean absolute error was 0.33 eV (29% of the mean size) in rev-vdW-DF2, 0.49 (43%) in r²SCAN+rVV10, 0.33 (29%) in optB88-vdW and 0.29 (25%) in RPBE. In rev-vdW-DF2, all of them were too strong. RPBE's error is mostly that of NH₃ and two alkanes, which it binds too weakly or not at all. In rev-vdW-DF2, 7 differences between them of over 0.2 eV (0.61 on average) were 25% off, and 100% had the right sign. So rev-vdW-DF2 missed our pass mark (0.2 eV and 25%, with differences under 50% off and 85% right in sign). Trends between faces are barely tested. No measured case had a halogen, a precursor or a large ligand, or was on Mo or a compound.", "That check is of clean faces. Among spectators only two values were checked, water's binding among O on Ru and CO's barrier to burning among O on Rh (with 0.44 of a layer, against the measured 0.5), and the mean absolute error was 0.18 eV (20% of the mean size) in rev-vdW-DF2, 0.33 (37%) in r²SCAN+rVV10, 0.18 (21%) in optB88-vdW and 0.27 (30%) in RPBE. These are too few for a pass.", "A lower arrangement may exist. A fragment that is no step's reactant has seldom had such a start.", "Of 161 random states and tops on covered faces, a search twice as long from another seed found one lower by over 0.1 eV for 29 (18%), by 1.12 eV at most, and only a higher one for 25. It found one for 1 of the 2 that had none.", "In 14 random cases with no spin in the narrower cells, VASP's r²SCAN+rVV10 gave the saddles' heights over their two ends within 0.008 eV of this program's on average (1.0% of their mean size), and 0.04 eV at worst."], "search": "The learned potential PET-MAD relaxed 73 starts, and then 32 changes to the lowest. Another learned potential relaxed the lowest again. DFT relaxed 4 of the proposed structures.", "reaction": "NO(g) → NO*", "its_energy_eV": {"covered": {"rev-vdW-DF2": -2.78, "r²SCAN+rVV10": -2.83, "optB88-vdW": -2.72, "RPBE": -1.96, "range": "0.87 eV, 34% of their mean size (0.11 eV without RPBE)", "signs": "agree"}, "clean": {"rev-vdW-DF2": -2.68, "r²SCAN+rVV10": -2.76, "optB88-vdW": -2.6, "RPBE": -2.01}}, "rise_from_the_clean_face_eV": {"rev-vdW-DF2": -0.1, "r²SCAN+rVV10": -0.07, "optB88-vdW": -0.12, "RPBE": 0.05, "range": "0.17 eV, of values near zero (0.05 eV without RPBE)", "signs": "differ, but only by RPBE's"}, "in_rev-vdW-DF2": {"bonded": "N to 3 Rh", "bonded_on_the_clean_face": "N to 3 Rh", "bonds_to_the_slab_Å": {"N1–Rh(s)": [2.01, 2.02, 2.02]}, "own_bonds_Å": {"N1–O2": 1.23}, "bader_charge_e": -0.61, "bader_charges_e": {"N1": -0.14, "O2": -0.47}, "work_function_eV": {"the_layer_alone": 3.85, "with_it": 4.04}, "wavenumbers_cm-1": "159 166 340 431 434 1395", "to_the_nearest_spectators_Å": ["O2–H(l) 2.63", "O2–H(l) 2.76", "O2–H(l) 2.88"], "structure_Å": "N1 0.00 0.00 1.12; O2 0.03 0.01 2.35; Rh(s) -1.40 -0.76 -0.12; Rh(s) 1.36 -0.78 -0.14; Rh(s) -0.02 1.57 -0.16; H(l) -0.02 -2.61 2.40; H(l) 1.18 2.53 2.43; H(l) 2.92 0.02 2.43"}, "notes": ["Some of the clean face's values are from a cell of another width."], "run_times": ["a search for a fragment's layers with the learned potential PET-MAD (191 atoms): 3,828 s on 16 vCPUs (AMD EPYC).", "anneals by molecular dynamics, and relaxations with a learned potential, and not DFT (139 atoms): 109 s on one shared H100.", "relaxations with a learned potential, and not DFT, 2 runs (139 to 141 atoms): 2 s each on one shared H100.", "rev-vdW-DF2 relaxation of a slab in our DFT code, 9 runs (139 to 141 atoms): 214 to 1,132 s each on 16 vCPUs (AMD EPYC, Intel Xeon).", "a run of our DFT code that needed more memory (139 atoms): 1,418 s on 16 vCPUs (AMD EPYC).", "rev-vdW-DF2 single point on a slab in our DFT code, with a search for lower electronic states (139 atoms): 635 s on 32 vCPUs (AMD EPYC).", "a search for a fragment's poses with the learned potential PET-MAD (102 atoms): 219 s on 16 vCPUs (AMD EPYC).", "a search for a fragment's poses among spectators with the learned potential PET-MAD (141 atoms): 358 s on 16 vCPUs (AMD EPYC).", "rev-vdW-DF2 single point on a slab in our DFT code, with a search for lower electronic states, 3 runs (139 to 141 atoms): 92 to 1,276 s each on 16 vCPUs (AMD EPYC, Intel Xeon).", "r²SCAN+rVV10 single point on a slab in our DFT code, with a search for lower electronic states, 2 runs (139 to 141 atoms): 380 to 1,041 s each on 16 vCPUs (AMD EPYC, Intel Xeon).", "optB88-vdW single point on a slab in our DFT code, with a search for lower electronic states, 2 runs (139 to 141 atoms): 185 to 456 s each on 16 vCPUs (Intel Xeon).", "RPBE single point on a slab in our DFT code, with a search for lower electronic states, 2 runs (139 to 141 atoms): 108 to 117 s each on 16 vCPUs (AMD EPYC).", "rev-vdW-DF2 force constants of an adsorbate by finite differences in our DFT code (141 atoms): 437 s on 16 vCPUs (AMD EPYC)."]}